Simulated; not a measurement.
{"formula": "Na7O2I2Cl", "space_group": "I4/mmm", "property": "effective masses", "method": {"name": "r²SCAN without spin–orbit coupling or phonons, as the bare bands' conductivity masses, averaged over each edge's carriers at 300 K", "program": "The DFT code and BoltzTraP2 26.3.1", "known_error": "We have no test on bands as narrow as its holes', whose masses depend strongly on the functional, and whose real carriers often hop as small polarons, while in our tests the electrons' masses of 12 semiconductors were 8% off HSE06's."}, "notes": ["A carrier's mass is the harmonic mean over directions.", "The distance to the next band is the least at one k-point, among the states within 0.1 eV of the edge.", "Spin–orbit coupling on its heavy atoms can change the masses markedly.", "The remaining notes are on the crystal's structure and ground state.", "The gap in r²SCAN is typically 20 to 30% too narrow, by our tests."], "caution": "Some of these results are doubtful; see the notes after them.", "structure": {"cell": {"a": 4.567, "c": 24.92}, "sites": [["Na", "2a", 0, 0, 0], ["Na", "4e", 0, 0, 0.1804], ["Na", "8g", 0, 0.5, 0.0879], ["O", "4e", 0, 0, 0.0894], ["I", "4e", 0, 0, 0.3132], ["Cl", "2b", 0, 0, 0.5]], "relaxed_in": "r²SCAN", "starting_structure": "a calculated one from the Alexandria database"}, "values": {"electron_mass_mₑ": 0.35, "electron_density_of_states_mass_mₑ": 0.34, "effective_density_of_conduction_states_at_300_K_per_cm3": 5.1e+18, "conduction_bottom_at": "Γ", "distance_to_the_next_conduction_band_eV": 1.3, "hole_mass_mₑ": 8.2, "hole_masses_by_direction_mₑ": {"in the ab plane": 6.0, "along c": 30}, "hole_density_of_states_mass_mₑ": 10, "effective_density_of_valence_states_at_300_K_per_cm3": 8.2e+20, "valence_top_at": "Γ", "distance_to_the_next_valence_band_eV": 0.0}, "ground_state": {"method": "r²SCAN", "program": "dft", "energy_above_hull_meV_per_atom": 6, "magnetic_order": "none"}, "notes_on_the_results": {"notes": ["Two bands meet at the valence top, to within 5 meV.", "A check of the slopes at some points suggests that the interpolation makes the holes about 8% too heavy."]}, "run_times": {"this_property": ["r²SCAN single point with band energies, 3 runs (12 atoms, 49 k-points): from 5 s (bands at 19 k-points) to 8 s (bands at 39 k-points) on 4 vCPUs (AMD EPYC), summing to 19 s.", "r²SCAN single point with band energies, 3 runs (12 atoms, 49 k-points): from 5 s (bands at 89 k-points) to 25 s (bands at 320 k-points) on 16 vCPUs, summing to 40 s.", "BoltzTraP2, band interpolation and Boltzmann transport (12 atoms, 7 bands, 157 irreducible k-points): 7 s on 4 vCPUs (AMD EPYC).", "Together these used 12 vCPU-minutes."]}}